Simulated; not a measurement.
{"formula": "CoCmO3", "space_group": "R-3c", "property": "magnetic ground state among collinear orders", "method": {"name": "r²SCAN+U (U = 2.3 eV on Co)", "program": "dft", "known_error": "On oxides and halides with a U in our tests, it told rightly whether a magnet has a net moment or is an antiferromagnet in 158 of 184, missed measured ordered moments by 0.3 μB on average, and gave an order to 10 of 11 that really have none."}, "notes": ["The moments are spins alone, and a site's is that within a sphere whose radius is about 0.4 of its atom's shortest bond.", "The values with spin–orbit coupling rest on a further run, with no atom moved and the spins started along c. All the others leave it out.", "Nearly all the compounds of Cm from which the hull is built are copies of like elements' compounds, so a missing competing phase is likelier than usual.", "In our tests on oxides, the gap in r²SCAN with a U missed measured ones by 0.5 eV on average, and was about as often too wide as too narrow.", "With spin–orbit coupling a gap in r²SCAN+U is usually too narrow, so it needn't be nearer the real one than the gap without."], "caution": "Some of these results are doubtful; see the notes after them.", "structure": {"cell": {"a": 5.409, "c": 12.743}, "sites": [["Co", "6b", 0, 0, 0], ["Cm", "6a", 0, 0, 0.25], ["O", "18e", 0.4296, 0, 0.25]], "relaxed_in": "r²SCAN+U (U = 2.3 eV on Co)", "starting_structure": "a guess, made by putting other elements into another crystal's structure, with its cell estimated from like compounds, by learned potentials and a fit to DFT's volumes"}, "values": {"magnetic_order": "antiferromagnetic", "kind_of_order_is_decided_in_this_method": true, "net_moment_μB_per_formula_unit": 0.0, "site_moments_μB": {"Co": 0.09, "Cm": [6.37, -6.37], "O": -0.03}, "with_spin_orbit": {"sizes_of_spin_moments_μB": {"Cm": 6.2}}, "without_it_on_the_same_k_points": {"sizes_of_spin_moments_μB": {"Cm": 6.38}}, "list_of_orders": [{"order": "the ground state's order (spins opposed in all of the Cm–Cm pairs at 3.78 Å and none at 5.28 Å)", "energy_meV_per_magnetic_atom": -9.2}, {"order": "spins opposed in 2/3 of the Cm–Cm pairs at 3.78 Å and 2/3 at 5.28 Å", "energy_meV_per_magnetic_atom": -4.5}, {"order": "parallel spins", "energy_meV_per_magnetic_atom": 0}, {"order": "spins opposed in 1/3 of the Cm–Cm pairs at 3.78 Å and 2/3 at 5.28 Å", "energy_meV_per_magnetic_atom": 0.3}, {"order": "spins opposed in half of the Cm–Cm pairs at 3.78 Å and all at 5.28 Å", "energy_meV_per_magnetic_atom": 4.6}]}, "ground_state": {"method": "r²SCAN+U", "program": "dft", "energy_above_hull_meV_per_atom": 40}, "notes_on_the_results": {"notes": ["By their coarse meshes of k-points, the list's energies can be several meV off.", "One compound that might be among its lowest competing phases, Co₃Cm₄O₁₀ (structure by analogy, space group P2_1/c, with 68 atoms in its primitive cell), went uncalculated, so the energy above the hull may be too low.", "Another structure of this formula, one built by analogy with a form of NdCoO₃, in space group Pnma, lies 14 meV per atom below the crystal.", "Spins are opposed in all of the Cm–Cm pairs at 3.78 Å and in none at 5.27 Å. The spins form alternating (101) layers, 2.2 Å apart. The pairs that O bridges at over 140° are Cm–O–Cm at 5.27 Å (164°), all parallel.", "This is the lowest state found from 11 collinear starts. The list's distances and energies, per Cm, are from rougher runs with fewer k-points, on the structure relaxed from parallel spins. With the two compared states relaxed and with the full k-points, this state lies 9.4 meV per Cm below parallel spins. The list leaves out further states, from +8.5 up.", "A run that starts from free atoms' orbitals, with high parallel spins, ends instead in another insulating state. Before DFT's relaxation, which may have begun from a structure that a learned potential had relaxed, that lies 37 meV per atom above the lowest state that a search of the orbitals finds."]}}